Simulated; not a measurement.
{"formula": "Ca4CuAg3", "space_group": "Pmm2", "property": "Bader charges", "method": {"name": "r²SCAN, with Bader's analysis of the density", "program": "our DFT code", "known_error": "In our tests on over 100 crystals, our DFT code's and VASP's mean charges of an element differed by 0.01 e in the median, and by about 0.3 e at most, in perchlorates, where our DFT code's match a calculation with all the electrons."}, "notes": ["Sites are numbered by element in the order of the structure's list, and are given only where an element's atoms differ by 0.05 e or more.", "A Bader charge is not an oxidation state: in a salt it's usually smaller, and in an alloy it also counts how the atoms share the space.", "Our own script averages the atoms' charges, and gives any maximum of the density on a bond between two like atoms of a non-metal or metalloid to those atoms.", "Electrons between the atoms, as in an electride, count as an atom's unless the density has a maximum there."], "values": {"mean_charges_e": {"Ca": 1.34, "Cu": -1.23, "Ag": -1.38}, "charges_of_unlike_sites_e": {"Ag1": -1.41, "Ag2": -1.35, "Ag3": -1.37}, "mean_basin_volumes_Å3": {"Ca": 16.3, "Cu": 32.4, "Ag": 36.9}}, "structure": {"cell": {"a": 4.133, "b": 4.532, "c": 11.128}, "sites": [["Ca", "1a", 0, 0, 0], ["Ca", "1b", 0, 0.5, 0.2912], ["Ca", "1c", 0.5, 0, 0.5114], ["Ca", "1d", 0.5, 0.5, 0.7873], ["Cu", "1a", 0, 0, 0.7124], ["Ag", "1b", 0, 0.5, 0.5837], ["Ag", "1c", 0.5, 0, 0.2219], ["Ag", "1d", 0.5, 0.5, 0.0722]], "relaxed_in": "r²SCAN", "starting_structure": "a calculated one from the Alexandria database"}, "ground_state": {"method": "r²SCAN", "program": "our DFT code", "energy_above_hull_meV_per_atom": 13, "magnetic_order": "none"}, "run_times": {"this_property": ["Our DFT code, r²SCAN single point with Bader charges (8 atoms, 432 k-points): 47 s on 4 vCPUs (AMD EPYC)."]}}